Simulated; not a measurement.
{"series": "A molecule breaks one of a surface atom's bonds (the etchant: HCl; the proton's relay: none; the surface: Si(111), with one H on each top Si atom; the site: 1; the atom's end groups at first: F; the kind of bond: one to the solid; the earlier steps' gas: HF)", "what_changes": "the number of earlier steps on that atom", "about": "These values are gathered from the members' own records, and the series may have further members that aren't given here. A pair of members is compared in the methods that have both. The methods disagree on it if two put it in opposite orders, each by more than any stated margin, and it's otherwise too close to tell if one is within that margin. Signs are counted likewise. A percentage is null where the mean size is within the margin. Agreement between methods doesn't show that they're right.", "quantities": [{"quantity": "the barrier from the lowest earlier minimum on the surface to the saddle, in eV", "methods_and_checks": ["Plane-wave PAW DFT on slabs in the DFT code, with no zero-point terms. A learned potential proposed the structures, r²SCAN+rVV10 converged them, and any other method is a single point on those. Where 17 saddles from the same search were set against experiments, mostly for small molecules on silicon and metals, r²SCAN+rVV10's energy from the gas was off by 0.38 eV on average (70% of their mean size), and too low in 16. Against seven measured activation energies of eliminations from silanes, halodisilanes and germanes in the gas, r²SCAN+rVV10 with zero-point terms was off by 0.18 eV on average (8%), and missed our mark on the changes between like reactions (0.28 eV off, or about 100% of their mean size). On those molecules ωB97M-V (7%) and CCSD(T) (5%) met our marks. The highest step of one atom's removal didn't predict the measured activation energies of eight whole etches of Si and SiO₂, and missed our mark. Three of those, all by halogens or their atoms, had a stage for which no path to a stable product was found, and the other five were off by 0.8 eV on average (about 80%). RPBE has no dispersion term, so can put a state that dispersion binds, as it does a large adsorbed molecule, far too high. The methods' agreement is therefore also counted without it. A value “on a cluster” is a hybrid's on the slab, corrected to the named method on a cluster that is cut from it, and so isn't independent of that hybrid's."], "members": [{"member": "0, (*Si)₃SiF, bond to *Si (a back bond)", "r²SCAN+rVV10": 1.74, "CCSD(T) on a cluster": 2.08, "HSE06-D3(BJ)": 1.91, "rev-vdW-DF2": 1.68, "RPBE": 2.07, "ωB97M-V": 1.99}, {"member": "1, (*Si)₂SiF₂, bond to *Si (a back bond)", "r²SCAN+rVV10": 1.39, "CCSD(T) on a cluster": 1.8, "HSE06-D3(BJ)": 1.56, "rev-vdW-DF2": 1.37, "RPBE": 1.73, "ωB97M-V": 1.74}, {"member": "2, (*Si)SiF₃, bond to *Si (a back bond)", "note": "Past the highest saddle the etchant's halogen is on another atom, and the named bond is still whole, so that saddle is another bond's. Earlier steps left its group in a pit, and the value includes the relief of any strain there. The surface after the step has H78 on the far side of Si45 from the bond that parted."}], "agreement": {"margin": 0.03, "all methods but CCSD(T) on a cluster and RPBE": {"on_each_member's_sign": {"agree": 2, "disagree": 0}, "on_each_pair's_order": {"agree": 1, "disagree": 0}}, "all methods": {"on_each_member's_sign": {"agree": 2, "disagree": 0}, "on_each_pair's_order": {"agree": 1, "disagree": 0}}, "HSE06-D3(BJ) against r²SCAN+rVV10": {"on_each_member's_sign": {"agree": 2, "disagree": 0}, "on_each_pair's_order": {"agree": 1, "disagree": 0}, "mean_difference": 0.17, "mean_absolute_difference_as_percent_of_the_mean_size": 10.9, "mean_absolute_difference_in_changes_between_members_as_percent_of_their_mean_size": 0.0}, "rev-vdW-DF2 against r²SCAN+rVV10": {"on_each_member's_sign": {"agree": 2, "disagree": 0}, "on_each_pair's_order": {"agree": 1, "disagree": 0}, "mean_difference": -0.04, "mean_absolute_difference_as_percent_of_the_mean_size": 2.6, "mean_absolute_difference_in_changes_between_members_as_percent_of_their_mean_size": 11.4}, "ωB97M-V against r²SCAN+rVV10": {"on_each_member's_sign": {"agree": 2, "disagree": 0}, "on_each_pair's_order": {"agree": 1, "disagree": 0}, "mean_difference": 0.3, "mean_absolute_difference_as_percent_of_the_mean_size": 19.2, "mean_absolute_difference_in_changes_between_members_as_percent_of_their_mean_size": 28.6}, "CCSD(T) on a cluster against r²SCAN+rVV10": {"on_each_member's_sign": {"agree": 2, "disagree": 0}, "on_each_pair's_order": {"agree": 1, "disagree": 0}, "mean_difference": 0.375, "mean_absolute_difference_as_percent_of_the_mean_size": 24.0, "mean_absolute_difference_in_changes_between_members_as_percent_of_their_mean_size": 20.0}, "RPBE against r²SCAN+rVV10": {"on_each_member's_sign": {"agree": 2, "disagree": 0}, "on_each_pair's_order": {"agree": 1, "disagree": 0}, "mean_difference": 0.335, "mean_absolute_difference_as_percent_of_the_mean_size": 21.4, "mean_absolute_difference_in_changes_between_members_as_percent_of_their_mean_size": 2.9}}}, {"quantity": "the largest rise on the whole way from the reactants to the products, any desorption included, in eV", "methods_and_checks": ["Plane-wave PAW DFT on slabs in the DFT code, with no zero-point terms. A learned potential proposed the structures, r²SCAN+rVV10 converged them, and any other method is a single point on those. Where 17 saddles from the same search were set against experiments, mostly for small molecules on silicon and metals, r²SCAN+rVV10's energy from the gas was off by 0.38 eV on average (70% of their mean size), and too low in 16. Against seven measured activation energies of eliminations from silanes, halodisilanes and germanes in the gas, r²SCAN+rVV10 with zero-point terms was off by 0.18 eV on average (8%), and missed our mark on the changes between like reactions (0.28 eV off, or about 100% of their mean size). On those molecules ωB97M-V (7%) and CCSD(T) (5%) met our marks. The highest step of one atom's removal didn't predict the measured activation energies of eight whole etches of Si and SiO₂, and missed our mark. Three of those, all by halogens or their atoms, had a stage for which no path to a stable product was found, and the other five were off by 0.8 eV on average (about 80%). RPBE has no dispersion term, so can put a state that dispersion binds, as it does a large adsorbed molecule, far too high. The methods' agreement is therefore also counted without it. A value “on a cluster” is a hybrid's on the slab, corrected to the named method on a cluster that is cut from it, and so isn't independent of that hybrid's."], "members": [{"member": "0, (*Si)₃SiF, bond to *Si (a back bond)", "r²SCAN+rVV10": 1.74, "CCSD(T) on a cluster": 2.08, "HSE06-D3(BJ)": 1.91, "rev-vdW-DF2": 1.68, "RPBE": 2.07, "ωB97M-V": 1.99}, {"member": "1, (*Si)₂SiF₂, bond to *Si (a back bond)", "r²SCAN+rVV10": 1.39, "CCSD(T) on a cluster": 1.8, "HSE06-D3(BJ)": 1.56, "rev-vdW-DF2": 1.37, "RPBE": 1.73, "ωB97M-V": 1.74}, {"member": "2, (*Si)SiF₃, bond to *Si (a back bond)", "note": "Past the highest saddle the etchant's halogen is on another atom, and the named bond is still whole, so that saddle is another bond's. Earlier steps left its group in a pit, and the value includes the relief of any strain there. The surface after the step has H78 on the far side of Si45 from the bond that parted."}], "agreement": {"margin": 0.03, "all methods but CCSD(T) on a cluster and RPBE": {"on_each_member's_sign": {"agree": 2, "disagree": 0}, "on_each_pair's_order": {"agree": 1, "disagree": 0}}, "all methods": {"on_each_member's_sign": {"agree": 2, "disagree": 0}, "on_each_pair's_order": {"agree": 1, "disagree": 0}}, "HSE06-D3(BJ) against r²SCAN+rVV10": {"on_each_member's_sign": {"agree": 2, "disagree": 0}, "on_each_pair's_order": {"agree": 1, "disagree": 0}, "mean_difference": 0.17, "mean_absolute_difference_as_percent_of_the_mean_size": 10.9, "mean_absolute_difference_in_changes_between_members_as_percent_of_their_mean_size": 0.0}, "rev-vdW-DF2 against r²SCAN+rVV10": {"on_each_member's_sign": {"agree": 2, "disagree": 0}, "on_each_pair's_order": {"agree": 1, "disagree": 0}, "mean_difference": -0.04, "mean_absolute_difference_as_percent_of_the_mean_size": 2.6, "mean_absolute_difference_in_changes_between_members_as_percent_of_their_mean_size": 11.4}, "ωB97M-V against r²SCAN+rVV10": {"on_each_member's_sign": {"agree": 2, "disagree": 0}, "on_each_pair's_order": {"agree": 1, "disagree": 0}, "mean_difference": 0.3, "mean_absolute_difference_as_percent_of_the_mean_size": 19.2, "mean_absolute_difference_in_changes_between_members_as_percent_of_their_mean_size": 28.6}, "CCSD(T) on a cluster against r²SCAN+rVV10": {"on_each_member's_sign": {"agree": 2, "disagree": 0}, "on_each_pair's_order": {"agree": 1, "disagree": 0}, "mean_difference": 0.375, "mean_absolute_difference_as_percent_of_the_mean_size": 24.0, "mean_absolute_difference_in_changes_between_members_as_percent_of_their_mean_size": 20.0}, "RPBE against r²SCAN+rVV10": {"on_each_member's_sign": {"agree": 2, "disagree": 0}, "on_each_pair's_order": {"agree": 1, "disagree": 0}, "mean_difference": 0.335, "mean_absolute_difference_as_percent_of_the_mean_size": 21.4, "mean_absolute_difference_in_changes_between_members_as_percent_of_their_mean_size": 2.9}}}, {"quantity": "the saddle's energy from the gas, in eV", "methods_and_checks": ["Plane-wave PAW DFT on slabs in the DFT code, with no zero-point terms. A learned potential proposed the structures, r²SCAN+rVV10 converged them, and any other method is a single point on those. Where 17 saddles from the same search were set against experiments, mostly for small molecules on silicon and metals, r²SCAN+rVV10's energy from the gas was off by 0.38 eV on average (70% of their mean size), and too low in 16. Against seven measured activation energies of eliminations from silanes, halodisilanes and germanes in the gas, r²SCAN+rVV10 with zero-point terms was off by 0.18 eV on average (8%), and missed our mark on the changes between like reactions (0.28 eV off, or about 100% of their mean size). On those molecules ωB97M-V (7%) and CCSD(T) (5%) met our marks. The highest step of one atom's removal didn't predict the measured activation energies of eight whole etches of Si and SiO₂, and missed our mark. Three of those, all by halogens or their atoms, had a stage for which no path to a stable product was found, and the other five were off by 0.8 eV on average (about 80%). RPBE has no dispersion term, so can put a state that dispersion binds, as it does a large adsorbed molecule, far too high. The methods' agreement is therefore also counted without it. A value “on a cluster” is a hybrid's on the slab, corrected to the named method on a cluster that is cut from it, and so isn't independent of that hybrid's."], "members": [{"member": "0, (*Si)₃SiF, bond to *Si (a back bond)", "r²SCAN+rVV10": 1.54, "CCSD(T) on a cluster": 1.87, "HSE06-D3(BJ)": 1.66, "rev-vdW-DF2": 1.47, "RPBE": 2.04, "ωB97M-V": 1.78}, {"member": "1, (*Si)₂SiF₂, bond to *Si (a back bond)", "r²SCAN+rVV10": 1.18, "CCSD(T) on a cluster": 1.61, "HSE06-D3(BJ)": 1.33, "rev-vdW-DF2": 1.18, "RPBE": 1.73, "ωB97M-V": 1.54}, {"member": "2, (*Si)SiF₃, bond to *Si (a back bond)", "note": "Past the highest saddle the etchant's halogen is on another atom, and the named bond is still whole, so that saddle is another bond's. Earlier steps left its group in a pit, and the value includes the relief of any strain there. The surface after the step has H78 on the far side of Si45 from the bond that parted."}], "agreement": {"margin": 0.03, "all methods but CCSD(T) on a cluster and RPBE": {"on_each_member's_sign": {"agree": 2, "disagree": 0}, "on_each_pair's_order": {"agree": 1, "disagree": 0}}, "all methods": {"on_each_member's_sign": {"agree": 2, "disagree": 0}, "on_each_pair's_order": {"agree": 1, "disagree": 0}}, "HSE06-D3(BJ) against r²SCAN+rVV10": {"on_each_member's_sign": {"agree": 2, "disagree": 0}, "on_each_pair's_order": {"agree": 1, "disagree": 0}, "mean_difference": 0.135, "mean_absolute_difference_as_percent_of_the_mean_size": 9.9, "mean_absolute_difference_in_changes_between_members_as_percent_of_their_mean_size": 8.3}, "rev-vdW-DF2 against r²SCAN+rVV10": {"on_each_member's_sign": {"agree": 2, "disagree": 0}, "on_each_pair's_order": {"agree": 1, "disagree": 0}, "mean_difference": -0.035, "mean_absolute_difference_as_percent_of_the_mean_size": 2.6, "mean_absolute_difference_in_changes_between_members_as_percent_of_their_mean_size": 19.4}, "ωB97M-V against r²SCAN+rVV10": {"on_each_member's_sign": {"agree": 2, "disagree": 0}, "on_each_pair's_order": {"agree": 1, "disagree": 0}, "mean_difference": 0.3, "mean_absolute_difference_as_percent_of_the_mean_size": 22.1, "mean_absolute_difference_in_changes_between_members_as_percent_of_their_mean_size": 33.3}, "CCSD(T) on a cluster against r²SCAN+rVV10": {"on_each_member's_sign": {"agree": 2, "disagree": 0}, "on_each_pair's_order": {"agree": 1, "disagree": 0}, "mean_difference": 0.38, "mean_absolute_difference_as_percent_of_the_mean_size": 27.9, "mean_absolute_difference_in_changes_between_members_as_percent_of_their_mean_size": 27.8}, "RPBE against r²SCAN+rVV10": {"on_each_member's_sign": {"agree": 2, "disagree": 0}, "on_each_pair's_order": {"agree": 1, "disagree": 0}, "mean_difference": 0.525, "mean_absolute_difference_as_percent_of_the_mean_size": 38.6, "mean_absolute_difference_in_changes_between_members_as_percent_of_their_mean_size": 13.9}}}, {"quantity": "the adsorption energy, in eV", "methods_and_checks": ["Plane-wave PAW DFT on slabs in the DFT code, with no zero-point terms. A learned potential proposed the structures, r²SCAN+rVV10 converged them, and any other method is a single point on those. Where 17 saddles from the same search were set against experiments, mostly for small molecules on silicon and metals, r²SCAN+rVV10's energy from the gas was off by 0.38 eV on average (70% of their mean size), and too low in 16. Against seven measured activation energies of eliminations from silanes, halodisilanes and germanes in the gas, r²SCAN+rVV10 with zero-point terms was off by 0.18 eV on average (8%), and missed our mark on the changes between like reactions (0.28 eV off, or about 100% of their mean size). On those molecules ωB97M-V (7%) and CCSD(T) (5%) met our marks. The highest step of one atom's removal didn't predict the measured activation energies of eight whole etches of Si and SiO₂, and missed our mark. Three of those, all by halogens or their atoms, had a stage for which no path to a stable product was found, and the other five were off by 0.8 eV on average (about 80%). RPBE has no dispersion term, so can put a state that dispersion binds, as it does a large adsorbed molecule, far too high. The methods' agreement is therefore also counted without it. A value “on a cluster” is a hybrid's on the slab, corrected to the named method on a cluster that is cut from it, and so isn't independent of that hybrid's."], "members": [{"member": "0, (*Si)₃SiF, bond to *Si (a back bond)", "r²SCAN+rVV10": -0.21, "CCSD(T) on a cluster": -0.21, "HSE06-D3(BJ)": -0.25, "rev-vdW-DF2": -0.21, "RPBE": -0.03, "ωB97M-V": -0.21}, {"member": "1, (*Si)₂SiF₂, bond to *Si (a back bond)", "r²SCAN+rVV10": -0.21, "CCSD(T) on a cluster": -0.19, "HSE06-D3(BJ)": -0.23, "rev-vdW-DF2": -0.2, "RPBE": 0.0, "ωB97M-V": -0.2}, {"member": "2, (*Si)SiF₃, bond to *Si (a back bond)", "note": "Its own record lists a doubt. Earlier steps left its group in a pit, and the value includes the relief of any strain there. The surface after the step has H78 on the far side of Si45 from the bond that parted.", "r²SCAN+rVV10": -0.19, "CCSD(T) on a cluster": -0.2, "HSE06-D3(BJ)": -0.23, "rev-vdW-DF2": -0.19, "RPBE": 0.0, "ωB97M-V": -0.2}], "agreement": {"margin": 0.03, "all methods but CCSD(T) on a cluster and RPBE": {"on_each_member's_sign": {"agree": 3, "disagree": 0}, "on_each_pair's_order": {"agree": 0, "disagree": 0, "too_close_to_tell": 3}}, "all methods": {"on_each_member's_sign": {"agree": 0, "disagree": 0, "too_close_to_tell": 3}, "on_each_pair's_order": {"agree": 0, "disagree": 0, "too_close_to_tell": 3}}, "HSE06-D3(BJ) against r²SCAN+rVV10": {"on_each_member's_sign": {"agree": 3, "disagree": 0}, "on_each_pair's_order": {"agree": 0, "disagree": 0, "too_close_to_tell": 3}, "mean_difference": -0.0333, "mean_absolute_difference_as_percent_of_the_mean_size": 16.4, "mean_absolute_difference_in_changes_between_members_as_percent_of_their_mean_size": null}, "rev-vdW-DF2 against r²SCAN+rVV10": {"on_each_member's_sign": {"agree": 3, "disagree": 0}, "on_each_pair's_order": {"agree": 0, "disagree": 0, "too_close_to_tell": 3}, "mean_difference": 0.00333, "mean_absolute_difference_as_percent_of_the_mean_size": 1.6, "mean_absolute_difference_in_changes_between_members_as_percent_of_their_mean_size": null}, "ωB97M-V against r²SCAN+rVV10": {"on_each_member's_sign": {"agree": 3, "disagree": 0}, "on_each_pair's_order": {"agree": 0, "disagree": 0, "too_close_to_tell": 3}, "mean_difference": 0.0, "mean_absolute_difference_as_percent_of_the_mean_size": 3.3, "mean_absolute_difference_in_changes_between_members_as_percent_of_their_mean_size": null}, "CCSD(T) on a cluster against r²SCAN+rVV10": {"on_each_member's_sign": {"agree": 3, "disagree": 0}, "on_each_pair's_order": {"agree": 0, "disagree": 0, "too_close_to_tell": 3}, "mean_difference": 0.00333, "mean_absolute_difference_as_percent_of_the_mean_size": 4.9, "mean_absolute_difference_in_changes_between_members_as_percent_of_their_mean_size": null}, "RPBE against r²SCAN+rVV10": {"on_each_member's_sign": {"agree": 0, "disagree": 0, "too_close_to_tell": 3}, "on_each_pair's_order": {"agree": 0, "disagree": 0, "too_close_to_tell": 3}, "mean_difference": 0.193, "mean_absolute_difference_as_percent_of_the_mean_size": 95.1, "mean_absolute_difference_in_changes_between_members_as_percent_of_their_mean_size": null}}}, {"quantity": "the reaction energy, in eV", "methods_and_checks": ["Plane-wave PAW DFT on slabs in the DFT code, with no zero-point terms. A learned potential proposed the structures, r²SCAN+rVV10 converged them, and any other method is a single point on those. Where 17 saddles from the same search were set against experiments, mostly for small molecules on silicon and metals, r²SCAN+rVV10's energy from the gas was off by 0.38 eV on average (70% of their mean size), and too low in 16. Against seven measured activation energies of eliminations from silanes, halodisilanes and germanes in the gas, r²SCAN+rVV10 with zero-point terms was off by 0.18 eV on average (8%), and missed our mark on the changes between like reactions (0.28 eV off, or about 100% of their mean size). On those molecules ωB97M-V (7%) and CCSD(T) (5%) met our marks. The highest step of one atom's removal didn't predict the measured activation energies of eight whole etches of Si and SiO₂, and missed our mark. Three of those, all by halogens or their atoms, had a stage for which no path to a stable product was found, and the other five were off by 0.8 eV on average (about 80%). RPBE has no dispersion term, so can put a state that dispersion binds, as it does a large adsorbed molecule, far too high. The methods' agreement is therefore also counted without it. A value “on a cluster” is a hybrid's on the slab, corrected to the named method on a cluster that is cut from it, and so isn't independent of that hybrid's."], "members": [{"member": "0, (*Si)₃SiF, bond to *Si (a back bond)", "r²SCAN+rVV10": -0.19, "CCSD(T) on a cluster": -0.14, "HSE06-D3(BJ)": -0.14, "rev-vdW-DF2": -0.13, "RPBE": 0.46, "ωB97M-V": -0.28}, {"member": "1, (*Si)₂SiF₂, bond to *Si (a back bond)", "r²SCAN+rVV10": -0.68, "CCSD(T) on a cluster": -0.72, "HSE06-D3(BJ)": -0.61, "rev-vdW-DF2": -0.58, "RPBE": -0.13, "ωB97M-V": -0.8}, {"member": "2, (*Si)SiF₃, bond to *Si (a back bond)", "note": "Its own record lists a doubt. Earlier steps left its group in a pit, and the value includes the relief of any strain there. It's to the lowest product found. The path's own is -0.37 eV in r²SCAN+rVV10.", "r²SCAN+rVV10": -1.17, "CCSD(T) on a cluster": -1.17, "HSE06-D3(BJ)": -1.06, "rev-vdW-DF2": -1.08, "RPBE": -1.52, "ωB97M-V": -1.16}], "agreement": {"margin": 0.03, "all methods but CCSD(T) on a cluster and RPBE": {"on_each_member's_sign": {"agree": 3, "disagree": 0}, "on_each_pair's_order": {"agree": 3, "disagree": 0}}, "all methods": {"on_each_member's_sign": {"agree": 2, "disagree": 1}, "on_each_pair's_order": {"agree": 3, "disagree": 0}}, "HSE06-D3(BJ) against r²SCAN+rVV10": {"on_each_member's_sign": {"agree": 3, "disagree": 0}, "on_each_pair's_order": {"agree": 3, "disagree": 0}, "mean_difference": 0.0767, "mean_absolute_difference_as_percent_of_the_mean_size": 11.3, "mean_absolute_difference_in_changes_between_members_as_percent_of_their_mean_size": 6.1}, "rev-vdW-DF2 against r²SCAN+rVV10": {"on_each_member's_sign": {"agree": 3, "disagree": 0}, "on_each_pair's_order": {"agree": 3, "disagree": 0}, "mean_difference": 0.0833, "mean_absolute_difference_as_percent_of_the_mean_size": 12.3, "mean_absolute_difference_in_changes_between_members_as_percent_of_their_mean_size": 4.1}, "ωB97M-V against r²SCAN+rVV10": {"on_each_member's_sign": {"agree": 3, "disagree": 0}, "on_each_pair's_order": {"agree": 3, "disagree": 0}, "mean_difference": -0.0667, "mean_absolute_difference_as_percent_of_the_mean_size": 10.8, "mean_absolute_difference_in_changes_between_members_as_percent_of_their_mean_size": 13.3}, "CCSD(T) on a cluster against r²SCAN+rVV10": {"on_each_member's_sign": {"agree": 3, "disagree": 0}, "on_each_pair's_order": {"agree": 3, "disagree": 0}, "mean_difference": 0.00333, "mean_absolute_difference_as_percent_of_the_mean_size": 4.4, "mean_absolute_difference_in_changes_between_members_as_percent_of_their_mean_size": 9.2}, "RPBE against r²SCAN+rVV10": {"on_each_member's_sign": {"agree": 2, "disagree": 1}, "on_each_pair's_order": {"agree": 3, "disagree": 0}, "mean_difference": 0.283, "mean_absolute_difference_as_percent_of_the_mean_size": 76.0, "mean_absolute_difference_in_changes_between_members_as_percent_of_their_mean_size": 102.0}}}]}